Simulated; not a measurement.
{"formula": "NaY(PO4)F", "space_group": "C2/m", "property": "point defect", "of": {"defect": "Mg on Y's site"}, "method": {"name": "DD-RSH-CAM supercell at one k-point, with the atoms held where r²SCAN left them after a search in PBEsol, and corrected for its size", "program": "VASP 6.6.1, with our DFT code for the band gap and the permittivities, and pydefect 0.10.1 for the correction", "known_error": "Four deep acceptors' levels were 0.4 to 1.2 eV deeper than measured."}, "notes": ["Charges from +1 to −1 were calculated, in a supercell of 64 atoms whose images lie 9.5 Å apart. There, at one mean-value k-point, away from Γ, VASP relaxed nine defect structures with PBEsol, and then, with r²SCAN, the best at each charge that the defect held. A relaxation stops, often at its first step in the second functional, once it is predicted to gain under 4 meV more in the first or 8 meV in the second, and that gain is counted. One that runs out of steps may have up to 50 meV left. The size correction (after Kumagai and Oba) uses a static permittivity of 8.4 to 12.1 by axis.", "Only the nearest neighbours are listed, so longer bonds may be left out.", "In our tests on nine oxides of Zn, Cd or main-group metals, DD-RSH-CAM's gap was always wider than the measured one, by 0.7 eV on average. So this gap may be too wide, and levels may lie nearer one edge or both than is given.", "The remaining notes are on the crystal's structure and ground state.", "The gap in r²SCAN is typically 20 to 30% too narrow, by our tests."], "caution": "Some of these results are doubtful; see the notes after them.", "values": {"host_band_gap_eV": 9.97, "stable_charges": [0, -1], "further_charges_may_be_stable": true, "transition_levels": [{"charges": "0/-1", "above_valence_band_eV": 2.76, "below_conduction_band_eV": 7.22}]}, "structure": {"cell": {"a": 8.916, "b": 6.936, "c": 6.472, "beta": 105.99}, "sites": [["Na", "4g", 0, 0.205, 0], ["Y", "4i", 0.2172, 0, 0.6175], ["P", "4i", 0.346, 0, 0.2233], ["O", "4i", 0.2411, 0, 0.992], ["O", "4i", 0.4821, 0, 0.7744], ["O", "8j", 0.1938, 0.3243, 0.6544], ["F", "4i", 0.0192, 0, 0.3096]], "relaxed_in": "r²SCAN", "starting_structure": "a calculated one from the Materials Project"}, "ground_state": {"method": "r²SCAN", "program": "our DFT code", "energy_above_hull_meV_per_atom": 2, "magnetic_order": "none"}, "notes_on_the_results": {"notes": ["VASP then ran DD-RSH-CAM on three of the defect's structures and on the perfect cell, with the atoms held. Those are the states that were stable in r²SCAN or might become so, and the hybrid hasn't tested any other charge. The valence-band top is the perfect cell's highest level, moved by r²SCAN's step from its k-point to the true top, and the gap of 10.0 eV is DD-RSH-CAM's by our DFT code. DD-RSH-CAM's share of exact exchange falls from 100% at short range to 36% at long range, which is the inverse of the crystal's electronic permittivity, and is half way between at 0.3 Å.", "As the Fermi level rises through the gap, the defect's charge goes from 0 to −1. (0/−1) lies 2.76 eV above the valence-band top and 7.22 eV below the conduction-band bottom. No positive state was found to be stable in the gap (but no starting structure put a second hole into the first one's distortion).", "Counting from the valence-band top, the study from r²SCAN's energies, in HSE06's gap of 7.5 eV, has (0/−1) at 1.85 eV. That puts (0/−1) 5.67 eV below HSE06's conduction-band bottom. That study's energy at a charge of 0 isn't plain r²SCAN's, whose self-interaction tends to spread a carrier. The trapped hole's energy is taken from its orbital, as calculated in the same structure without that carrier.", "At a charge of −1, it has 2 F at 2.05 to 2.15 Å and 4 O at 2.16 to 2.42 Å, where Y had 2 F at 2.28 Å and 6 O at 2.28 to 2.45 Å (of which 2 O are now 2.73 Å away). At a charge of 0, with one unpaired electron and 78% of the atoms' spin on one O, it has 2 F at 1.95 to 2.03 Å and 3 O at 2.16 to 2.18 Å, where Y had 2 F at 2.28 Å and 6 O at 2.28 to 2.45 Å (of which 3 O are now 2.83 to 2.87 Å away), and lies 0.5 Å off the site.", "At a charge of 0, DD-RSH-CAM leaves a force of 1.8 eV/Å, net of any in the perfect cell, on an atom, so that state might gain up to some tenths of an eV by relaxing. With self-interaction taken out, the study in r²SCAN traps a hole 1.85 eV from the valence-band top, at a charge of 0. Methods can differ by half an eV or more on such a carrier, even on one structure."]}, "run_times": {"this_property": ["Our DFT code, r²SCAN DFPT permittivity and Born charges with their ground state (16 atoms, 48 k-points, further k-points of its own for the field's response): 14 s on 4 vCPUs (Intel Xeon 6975P-C).", "Our DFT code, RPA@r²SCAN dielectric matrix at one q-point with its ground state (16 atoms, 4 k-points, 803 empty bands, 150 eV screening cutoff): 19 s on 16 vCPUs (AMD EPYC).", "Our DFT code, DD-RSH-CAM single point (16 atoms, 30 k-points): 62 s on 16 vCPUs (Intel Xeon).", "Our DFT code, DD-RSH-CAM's screened stand-in single point with band energies (16 atoms, 30 k-points, bands at 2 k-points): 44 s on 16 vCPUs (Intel Xeon).", "Our DFT code, r²SCAN single point (16 atoms, 48 k-points): 9 s on 4 vCPUs (Intel Xeon).", "Our DFT code, HSE06 single point with band energies (16 atoms, 30 k-points, bands at 2 k-points): 37 s on 16 vCPUs (Intel Xeon).", "Our DFT code, r²SCAN single point with band energies (16 atoms, 100 k-points, bands at 4 k-points): 13 s on 4 vCPUs (Intel Xeon).", "Our DFT code, r²SCAN DFPT Γ-point phonons, permittivity and Born charges with their ground state (16 atoms, 48 k-points, further k-points of its own for the field's response): 28 s on 16 vCPUs (AMD EPYC).", "pydefect, finite-size charge corrections, 18 runs: 2 to 4 s each on 4 vCPUs (Intel Xeon), summing to 39 s.", "Its runs, timed or not, include those on the perfect crystal, and the semilocal search for the defect's structures."]}}